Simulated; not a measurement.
{"guest": "F", "face": "NiAl(110)", "about": "F on the face and between the atoms under it. That bears on whether it gathers at the face of a growing film of NiAl, or is buried in it. The face was cut from the crystal with a = 2.88 Å, with Al and Ni outermost.", "coverage": "1 F atom in the cell, or 1.4 on each nm²", "method": "Plane-wave PAW DFT in VASP 6.6.1, with its usual datasets at 450 eV. rev-vdW-DF2 made the structures, from the proposals of the learned potential PET-MAD. RPBE, BEEF-vdW and r²SCAN+rVV10 are single points on those, with all lengths scaled to each one's own lattice. The face is an ideal one, in a small cell with no other defect, and energies are electronic unless they say otherwise. The slab is Al36Ni36, 10.3 Å thick with its lowest 24 atoms held, in a cell of 0.70 nm² by 23.7 Å. Its k-mesh is 3×3 for structures and 4×4 shifted for energies, which are extrapolated from a Gaussian smearing of 0.2 eV, and have a dipole correction. The slab's runs have no spin, and each state was tested for a magnet from one start in rev-vdW-DF2. Against rev-vdW-DF2's, lengths are +1.3% in RPBE, +0.7% in BEEF-vdW, -0.7% in r²SCAN+rVV10. A depth is measured from the surface that a ball of radius 4 Å traces as it rolls over the film's nuclei. An atom is on the face where that is negative, shallow down to 2.15 Å, and deep from there to 4.3 Å.", "search": "PET-MAD relaxed 152 starts of the atom, on the face and under it, and found 18 minima that leave the other atoms on their sites. DFT relaxed the lowest few of each zone, and also started in up to three shallow holes where PET-MAD has no minimum. A zone's state is the lowest that ended there. Any structure in which whole planes of the film had slid was set aside, even if lower, since these values are for the unfaulted film. PET-MAD then tried 0 bands between near minima, and 0 pushes of the atom. A top is the highest saddle that DFT converged on the lowest route that was found between two states, and was followed down on both sides. A route may begin at any site on the face whose depth is less than −0.8 Å, since moves along the face are taken to be easier. A lower state or route may exist, and a hop this near the face needn't have the bulk's barrier.", "known_errors": ["Our check against measurements, mostly quoted ones, had only lone atoms in pure metals, with no halogen and only two on a lattice site. It added the interstitials' zero-point energies. For the deepest H's energy against the enthalpy of solution in the bulk, in 14 cases (H), rev-vdW-DF2 was off by a mean 0.11 eV (24% of their mean size), and by 21% in the changes between them, which met our mark. The first figure is 42% in RPBE, 52% in BEEF-vdW and 23% in r²SCAN+rVV10. For the face's state against the deepest, beside the enthalpy of segregation, in 15 cases (C, S, Si and H), rev-vdW-DF2 was off by a mean 0.29 eV (23% of their mean size), and by 56% in the changes between them, which missed our mark. The first figure is 25% in RPBE, 25% in BEEF-vdW and 30% in r²SCAN+rVV10. Those on a lattice site were off by 0.70 eV (50%) and 0.75 eV (79%), against measurements that we had marked beforehand as weak.", "For the barriers against measured ones, most of which are of diffusion in the bulk and were set beside the inner hop's, in 15 cases (C, H, N and O), rev-vdW-DF2 was off by a mean 0.24 eV (18% of their mean size), and by 34% in the changes between them, which missed our mark. The first figure is 17% in RPBE, 19% in BEEF-vdW and 19% in r²SCAN+rVV10.", "In random samples, the differences between a case's states and tops moved by a mean 0.01 eV (1% of their mean size) and at most 0.10 eV, in 174 cases, with two more k-points each way in rev-vdW-DF2. Lone atoms' formation energies then moved by a mean 0.01 eV (1% of their mean size) and at most 0.14 eV, in 171 cases. The Bader charges' grid wasn't tested.", "Our DFT code, a second code with its own datasets, differed on the energies between states and tops by a mean 0.02 eV (1% of their mean size) and at most 0.14 eV, in 122 cases, and in r²SCAN+rVV10 by a mean 0.02 eV (1% of their mean size) and at most 0.15 eV, in 122 cases. It didn't repeat the formation energies.", "On lattice sites, a larger slab moved those differences in rev-vdW-DF2 by a mean 0.11 eV (13% of their mean size) and at most 0.53 eV, in 18 cases, and the formation energies by a mean 0.09 eV (5% of their mean size) and at most 0.59 eV, in 20 cases.", "Between the atoms, a larger slab moved those differences in rev-vdW-DF2 by a mean 0.08 eV (4% of their mean size) and at most 0.37 eV, in 9 cases, and the formation energies by a mean 0.05 eV (4% of their mean size) and at most 0.20 eV, in 9 cases.", "With three times the starts, on the same potential, 1 of 119 states and 1 of 15 tops were new or over 0.05 eV lower."], "states": {"on the face": {"formation_energy_eV": {"from": "HF less ½ H2, in the gas", "rev-vdW-DF2": -1.03, "RPBE": -0.85, "BEEF-vdW": -1.09, "r²SCAN+rVV10": -1.05, "range": "0.24 eV, 24% of their mean size", "signs": "agree"}, "in_rev-vdW-DF2": {"depth_Å": -1.7, "height_over_the_clean_face's_outermost_atoms_Å": 1.94, "nearest_neighbours_Å": {"Al": [1.7]}, "bader_charge_e": -0.86, "largest_move_of_a_film_atom_Å": 0.24, "strain_energy_of_the_film_without_its_guests_on_the_structures_mesh_eV": 0.16, "wavenumbers_cm-1": "102i 46i 554", "it_and_its_neighbours_Å": "F 0.00 0.00 1.94; Al -0.01 0.03 0.24"}}, "shallow": {"formation_energy_eV": {"from": "HF less ½ H2, in the gas", "rev-vdW-DF2": 2.17, "RPBE": 2.63, "BEEF-vdW": 2.31, "r²SCAN+rVV10": 2.41, "range": "0.46 eV, 19% of their mean size", "signs": "agree"}, "energy_over_that_on_the_face_eV": {"rev-vdW-DF2": 3.2, "RPBE": 3.48, "BEEF-vdW": 3.4, "r²SCAN+rVV10": 3.46, "range": "0.28 eV, 8% of their mean size", "signs": "agree"}, "in_rev-vdW-DF2": {"depth_Å": 1.33, "height_over_the_clean_face's_outermost_atoms_Å": -1.23, "nearest_neighbours_Å": {"Al": [1.84, 1.91], "Ni": [2.11, 2.14]}, "bader_charge_e": -0.98, "largest_move_of_a_film_atom_Å": 0.59, "strain_energy_of_the_film_without_its_guests_on_the_structures_mesh_eV": 1.51, "wavenumbers_cm-1": "214 264 394", "it_and_its_neighbours_Å": "F 0.00 0.00 -1.23; Al 1.56 0.49 -2.07; Al -0.54 -0.23 0.59; Ni -1.23 1.33 -2.30; Ni -0.07 -1.85 -2.30"}}, "deep": {"formation_energy_eV": {"from": "HF less ½ H2, in the gas", "rev-vdW-DF2": 2.35, "RPBE": 2.83, "BEEF-vdW": 2.55, "r²SCAN+rVV10": 2.6, "range": "0.48 eV, 19% of their mean size", "signs": "agree"}, "energy_over_that_on_the_face_eV": {"rev-vdW-DF2": 3.38, "RPBE": 3.67, "BEEF-vdW": 3.64, "r²SCAN+rVV10": 3.65, "range": "0.29 eV, 8% of their mean size", "signs": "agree"}, "in_rev-vdW-DF2": {"depth_Å": 2.39, "height_over_the_clean_face's_outermost_atoms_Å": -2.59, "nearest_neighbours_Å": {"Al": [1.83, 1.84], "Ni": [2.07, 2.08]}, "bader_charge_e": -0.99, "largest_move_of_a_film_atom_Å": 0.54, "strain_energy_of_the_film_without_its_guests_on_the_structures_mesh_eV": 1.77, "wavenumbers_cm-1": "270 302 423", "it_and_its_neighbours_Å": "F 0.00 0.00 -2.59; Al 1.65 0.54 -2.01; Al -0.44 -0.18 -4.37; Ni -1.24 1.47 -1.83; Ni 0.00 -1.94 -1.83"}}}, "barriers": {"rates": "By transition-state theory for one atom, at kT/h over the highest in free energy of the top and the two states, with no tunnelling or count of equivalent paths. Only that atom vibrates, harmonically and as in rev-vdW-DF2, with modes under 50 cm⁻¹ raised to that. At a top it has the two modes across its own motion.", "°C": [200, 300, 400], "from the face to the shallow state": "rev-vdW-DF2's band along the straight way found no saddle, so any is too slight for it to resolve. The barrier is then about the rise from the lower state to the higher, and the way back is nearly free.", "from the shallow state to the deep state": {"route": "PET-MAD had no route, so DFT searched from the straight line between the two states.", "inward": {"barrier_eV": {"rev-vdW-DF2": 0.4, "RPBE": 0.41, "BEEF-vdW": 0.47, "r²SCAN+rVV10": 0.44, "range": "0.07 eV, 16% of their mean size"}, "rev-vdW-DF2_zero_point_change_to_the_top_eV": -0.01, "rev-vdW-DF2_prefactor_at_300_°C_per_s": "3.9e+12", "log10_rate_constant_per_s": {"rev-vdW-DF2": [8.4, 9.1, 9.6], "RPBE": [8.3, 9.1, 9.6], "BEEF-vdW": [7.7, 8.5, 9.1], "r²SCAN+rVV10": [8.0, 8.8, 9.3], "range": [0.7, 0.6, 0.5]}}, "outward": {"barrier_eV": {"rev-vdW-DF2": 0.22, "RPBE": 0.22, "BEEF-vdW": 0.22, "r²SCAN+rVV10": 0.25, "range": "0.03 eV, 13% of their mean size"}, "rev-vdW-DF2_zero_point_change_to_the_top_eV": -0.01, "rev-vdW-DF2_prefactor_at_300_°C_per_s": "5.2e+12", "log10_rate_constant_per_s": {"rev-vdW-DF2": [10.5, 10.9, 11.2], "RPBE": [10.5, 10.9, 11.2], "BEEF-vdW": [10.5, 10.9, 11.2], "r²SCAN+rVV10": [10.2, 10.6, 11.0], "range": [0.3, 0.3, 0.2]}}, "top_in_rev-vdW-DF2": {"depth_Å": 1.95, "height_over_the_clean_face's_outermost_atoms_Å": -2.01, "nearest_neighbours_Å": {"Al": [1.83, 2.26], "Ni": [1.97, 1.97]}, "bader_charge_e": -0.98, "largest_move_of_a_film_atom_Å": 0.51, "strain_energy_of_the_film_without_its_guests_on_the_structures_mesh_eV": 1.72, "wavenumbers_cm-1": "374 411", "it_and_its_neighbours_Å": "F 0.00 0.00 -2.01; Al 1.74 0.57 -2.05; Ni -1.20 1.56 -2.05; Ni 0.10 -1.97 -2.06; Al -0.38 -0.16 -4.24"}, "minima_on_its_two_sides_in_rev-vdW-DF2": {"outer": {"is": "shallow", "depth_Å": 1.28, "eV_against_the_top_on_the_structures_mesh": -0.39}, "inner": {"is": "deep", "depth_Å": 2.39, "eV_against_the_top_on_the_structures_mesh": -0.23}}}}, "doubts": ["Some of these results are doubtful; see the notes after them."], "notes_on_the_results": {"doubts": ["The state on the face has an imaginary mode, of 102i cm⁻¹, so a lower structure may lie near."]}, "run_times": ["rev-vdW-DF2 single points on a crystal at several volumes in VASP (2 atoms): 381 s on 16 vCPUs (AMD EPYC).", "RPBE single points on a crystal at several volumes in VASP (2 atoms): 28 s on 16 vCPUs (AMD EPYC).", "BEEF-vdW single points on a crystal at several volumes in VASP (2 atoms): 385 s on 16 vCPUs (AMD EPYC).", "r²SCAN+rVV10 single points on a crystal at several volumes in VASP (2 atoms): 86 s on 16 vCPUs (AMD EPYC).", "a search with the learned potential PET-MAD, 5 runs (72 to 73 atoms): 30 to 194 s each on 16 vCPUs (AMD EPYC, Intel Xeon).", "rev-vdW-DF2 relaxation of a slab in VASP, with the learned potential PET-MAD choosing the steps, 15 runs (72 to 73 atoms): 431 to 4,755 s each on 16 vCPUs (AMD EPYC, Intel Xeon).", "rev-vdW-DF2 single point on a slab in VASP, with Bader's charges by critic2, 9 runs (72 to 73 atoms): 447 to 973 s each on 16 vCPUs (AMD EPYC, Intel Xeon).", "RPBE, BEEF-vdW and r²SCAN+rVV10 single points on a slab in VASP, 7 runs (72 to 73 atoms): 2,363 to 4,204 s each on 16 vCPUs (AMD EPYC, Intel Xeon).", "rev-vdW-DF2 test for spin in VASP (72 atoms): 1,270 s on 16 vCPUs (AMD EPYC).", "rev-vdW-DF2 test for spin, force constants of a guest, and single point without it in VASP, 6 runs (73 atoms): 1,618 to 4,271 s each on 16 vCPUs (AMD EPYC, Intel Xeon).", "rev-vdW-DF2 band between two minima in VASP, with the learned potential PET-MAD choosing the steps, 3 runs (73 atoms): 3,823 to 9,090 s each on 32 vCPUs (AMD EPYC, Intel Xeon).", "rev-vdW-DF2 relaxation of a molecule, and its single points in four functionals, in VASP, 2 runs (2 atoms): 132 to 278 s each on 16 vCPUs (AMD EPYC, Intel Xeon)."]}